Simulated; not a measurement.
{"material": "amorphous Si₃₇B₂₇Al₂₄Zn₁₂ oxide", "family": "silicate glasses and oxynitrides", "design": {"base": "Si", "second": "B", "second_percent": 27, "third": "Zn", "third_percent": 12, "fourth": "Al", "fourth_percent": 24, "nitrogen": 0}, "nominal_atomic_percent": {"Al": 9.14, "B": 10.29, "O": 61.9, "Si": 14.1, "Zn": 4.57}, "method": "One cell of this glass, which learned potentials quenched from the melt and DFT then relaxed. One cell's values scatter about the glass's. Springs kept the hot anions from pairing. So fast a quench leaves more disorder than a real glass has, and the composition may really crystallise or unmix. VASP then calculated the cells in r²SCAN+rVV10 at one k-point, without spin. A cell counts as relaxed if no force is over 0.15 eV/Å. A learned potential proposes how the ions follow a strain or a field, and directions in which it slides are pinned. That can leave one cell's modulus a fifth too high. The moduli are Voigt's averages, an upper bound. Neighbours are counted within 1.32 times the cation's usual distance to its three nearest anions, and their means are over the cations. The mean bond length averages each kind of bond's median. The formation energy is from the elements' crystals and molecules, whose runs had their own cutoff and k-meshes, with no correction. The electrons' responses are plain r²SCAN's. The spectrum is of independent electrons on a finer mesh, with the empty bands raised by HSE06's shift. Tauc's line is fitted where α is 30,000 to 200,000 per cm, and no gap is given where it ends well below the cells' lowest transitions. The index is at 633 nm, from ε∞ in a finite field, with that spectrum's dispersion.", "check_against_measurements": {"summary": "Against measurements on dense films and bulk glasses of oxides and oxynitrides, this method's mean error, and its root-mean-square error in a change, were: density 1% low and 5% (45 cases); Young's modulus 18% low and 21% (29 cases); index 1% high and 3% (34 cases); dielectric constant κ 3% low and 37% (76 cases); Tauc gap 13% low and 23% (31 cases, and 1 with no value). Over amorphous materials of all sorts, they were 1% high and 2% for 50 bond lengths, and 1% high and 13% for 53 coordination numbers. No formation energy or thermal conductivity was compared.", "properties": {"density": {"bar": "met", "least_change_taken_as_resolved": "12%"}, "Young's modulus": {"bar": "missed, with an error in a change of 21% (23% among films), against a bar of 11% and 64% for predicting no change", "least_change_taken_as_resolved": "26%"}, "refractive index": {"bar": "missed, with an error in a change of 4.1% among films, against a bar of 3.5% and 19% for predicting no change", "least_change_taken_as_resolved": "7%"}, "dielectric constant κ": {"bar": "missed, with an error in a change of 37% (45% among films), against a bar of 15% and 90% for predicting no change", "least_change_taken_as_resolved": "57%"}, "Tauc gap": {"bar": "missed, with an error in a change of 23%, against a bar of 9% and 39% for predicting no change", "least_change_taken_as_resolved": "26%"}, "mean bond length": {"bar": "missed, with an error in a change of 2.7% among films, against a bar of 2% and 22% for predicting no change", "least_change_taken_as_resolved": "4%"}, "mean coordination number": {"bar": "missed, with an error in a change of 13% (15% among films), against a bar of 10% and 69% for predicting no change", "least_change_taken_as_resolved": "17%"}}}, "atoms_in_the_cell": {"Al": 9, "B": 11, "O": 63, "Si": 14, "Zn": 5}, "density_g_per_cm3": 2.574, "youngs_modulus_gpa": 65.306, "mean_coordination": 3.821, "mean_bond_length_angstrom": 1.657, "formation_energy_ev_per_atom": -2.747, "static_dielectric_constant": 5.347, "refractive_index": 1.543, "tauc_gap_ev": 5.208, "bulk_modulus_gpa": 43.466, "shear_modulus_gpa": 26.131, "electronic_dielectric_constant": 2.351, "hse06_gap_between_levels_at_gamma_ev": 5.196, "failures": [], "structure_from_the_learned_potential": {"cubic_cell_side_angstrom": 11.096, "positions_angstrom": {"Al": [[7.165, 7.876, 1.244], [0.175, 1.131, 5.895], [7.413, 4.655, 6.33], [1.626, 0.274, 0.289], [1.25, 5.786, 11.0], [10.231, 8.34, 5.424], [8.626, 3.241, 10.154], [4.292, 8.319, 6.183], [1.566, 6.184, 5.299]], "B": [[9.621, 8.49, 2.734], [10.318, 5.162, 9.009], [6.158, 10.517, 7.126], [4.411, 3.359, 5.386], [10.075, 3.619, 3.083], [2.367, 10.801, 7.361], [1.842, 8.851, 5.87], [10.165, 5.741, 6.517], [4.872, 1.365, 4.151], [5.43, 8.598, 10.395], [4.132, 1.956, 10.74]], "O": [[1.814, 7.407, 0.291], [2.653, 9.966, 0.364], [9.445, 9.004, 6.808], [9.247, 8.326, 4.008], [2.468, 4.614, 10.741], [4.502, 8.651, 4.481], [9.393, 10.737, 11.082], [4.128, 1.352, 2.973], [5.48, 9.454, 6.792], [4.709, 6.736, 6.752], [2.439, 7.612, 5.768], [7.706, 6.281, 1.49], [8.047, 3.662, 0.685], [8.5, 8.977, 1.799], [8.912, 5.513, 6.325], [0.717, 0.817, 1.642], [2.577, 3.512, 2.402], [6.078, 0.695, 4.199], [0.711, 5.314, 1.496], [1.878, 5.925, 3.597], [9.606, 10.982, 2.701], [6.598, 5.412, 5.006], [9.817, 2.333, 2.755], [0.223, 3.911, 3.619], [0.678, 9.17, 5.34], [0.083, 2.759, 6.489], [7.258, 0.26, 1.428], [9.163, 4.609, 2.9], [0.627, 0.191, 9.987], [2.749, 9.623, 6.618], [1.855, 4.718, 6.087], [5.1, 9.49, 9.419], [4.471, 4.073, 4.224], [7.459, 10.768, 6.71], [9.465, 11.039, 8.544], [7.339, 2.879, 6.326], [3.89, 5.233, 8.704], [9.881, 2.065, 10.148], [4.814, 0.74, 10.443], [10.772, 8.313, 2.133], [4.393, 7.929, 11.015], [10.928, 6.637, 5.748], [7.149, 2.405, 9.72], [0.512, 0.971, 4.223], [1.773, 3.558, 8.451], [3.229, 8.18, 2.229], [4.829, 2.661, 0.816], [2.861, 1.635, 0.476], [4.418, 3.916, 6.608], [9.158, 4.565, 9.166], [6.515, 4.259, 2.649], [6.403, 4.894, 7.772], [10.894, 5.115, 7.591], [4.965, 6.362, 3.084], [5.651, 0.463, 7.933], [3.133, 11.074, 8.461], [1.321, 0.384, 6.964], [6.698, 8.371, 10.76], [5.887, 8.67, 2.309], [9.584, 0.508, 5.965], [4.427, 1.984, 5.287], [3.968, 2.743, 9.594], [11.096, 5.826, 9.834]], "Si": [[10.814, 1.001, 2.855], [3.539, 2.361, 1.826], [10.162, 0.514, 9.914], [0.967, 3.891, 7.119], [9.064, 10.525, 7.09], [3.028, 4.044, 9.378], [7.879, 4.734, 1.882], [3.014, 8.444, 0.581], [4.616, 7.93, 3.086], [5.676, 5.076, 3.771], [8.717, 10.611, 1.403], [1.401, 4.58, 2.746], [4.612, 10.976, 9.089], [4.869, 5.31, 7.425]], "Zn": [[1.192, 7.309, 2.304], [7.681, 1.263, 5.443], [6.68, 1.928, 0.44], [6.177, 10.498, 2.812], [6.428, 2.599, 8.029]]}}, "structure_relaxed_by_dft": {"cubic_cell_side_angstrom": 11.047, "positions_angstrom": {"Al": [[7.19, 7.843, 1.222], [0.152, 1.174, 5.889], [7.389, 4.674, 6.335], [1.665, 0.168, 0.253], [1.221, 5.688, 10.986], [10.183, 8.312, 5.377], [8.546, 3.251, 10.051], [4.246, 8.297, 6.113], [1.602, 6.174, 5.275]], "B": [[9.6, 8.481, 2.696], [10.222, 5.141, 8.964], [6.11, 10.456, 7.095], [4.377, 3.312, 5.416], [10.108, 3.611, 3.002], [2.336, 10.79, 7.346], [1.817, 8.892, 5.789], [10.132, 5.753, 6.473], [4.821, 1.319, 4.173], [5.454, 8.5, 10.318], [4.11, 1.923, 10.706]], "O": [[1.82, 7.305, 0.262], [2.72, 9.839, 0.197], [9.403, 8.944, 6.774], [9.204, 8.296, 3.961], [2.462, 4.534, 10.753], [4.503, 8.662, 4.416], [9.331, 10.841, 0.032], [4.096, 1.284, 2.979], [5.44, 9.391, 6.754], [4.599, 6.692, 6.677], [2.423, 7.652, 5.668], [7.717, 6.251, 1.525], [8.001, 3.651, 0.648], [8.493, 8.987, 1.771], [8.875, 5.558, 6.29], [0.842, 0.465, 1.719], [2.524, 3.428, 2.436], [6.04, 0.673, 4.23], [0.678, 5.253, 1.537], [1.947, 5.9, 3.582], [9.511, 0.007, 2.749], [6.576, 5.393, 4.985], [10.114, 2.403, 2.384], [0.199, 3.986, 3.719], [0.643, 9.205, 5.276], [0.046, 2.797, 6.486], [7.17, 0.282, 1.458], [9.064, 4.474, 2.935], [0.618, 0.2, 9.945], [2.727, 9.648, 6.552], [1.887, 4.722, 6.094], [5.088, 9.414, 9.371], [4.442, 4.038, 4.258], [7.416, 10.711, 6.704], [9.408, 10.959, 8.533], [7.283, 2.898, 6.314], [3.851, 5.224, 8.696], [9.859, 2.136, 9.986], [4.812, 0.712, 10.424], [10.765, 8.319, 2.108], [4.43, 7.784, 10.924], [10.915, 6.629, 5.695], [7.08, 2.391, 9.645], [0.495, 1.084, 4.218], [1.753, 3.543, 8.443], [3.231, 8.145, 2.169], [4.785, 2.639, 0.837], [2.827, 1.579, 0.479], [4.428, 3.852, 6.651], [9.032, 4.588, 9.051], [6.449, 4.223, 2.625], [6.373, 4.952, 7.762], [10.855, 5.143, 7.564], [4.911, 6.316, 3.082], [5.586, 0.457, 7.893], [3.094, 11.011, 8.465], [1.284, 0.433, 6.971], [6.73, 8.307, 10.679], [5.886, 8.608, 2.261], [9.535, 0.512, 5.957], [4.349, 1.937, 5.301], [3.963, 2.707, 9.55], [11.004, 5.725, 9.843]], "Si": [[10.856, 0.979, 2.797], [3.501, 2.299, 1.838], [10.115, 0.566, 9.855], [0.964, 3.905, 7.109], [9.017, 10.463, 7.071], [3.016, 4.012, 9.365], [7.828, 4.685, 1.877], [3.043, 8.324, 0.506], [4.608, 7.89, 3.042], [5.636, 5.038, 3.769], [8.654, 10.641, 1.437], [1.4, 4.549, 2.791], [4.582, 10.897, 9.071], [4.83, 5.306, 7.413]], "Zn": [[1.213, 7.286, 2.299], [7.644, 1.279, 5.451], [6.629, 1.906, 0.412], [6.109, 10.433, 2.833], [6.276, 2.586, 7.978]]}}, "run_times": ["melt and quench on the learned potential PET-MAD-S 1.6 (with VASP's single points, to correct its pressure), 6 runs (97 to 102 atoms): 2,812 to 7,264 s each on 4 vCPUs (AMD EPYC, Intel Xeon).", "r²SCAN+rVV10 relaxation in VASP, 6 runs (97 to 102 atoms): 422 to 1,512 s each on 16 vCPUs (AMD EPYC, Intel Xeon).", "r²SCAN response to a field in VASP, 4 runs (97 to 102 atoms): 1,386 to 2,383 s each on 16 vCPUs (AMD EPYC).", "r²SCAN response to a field in VASP (again, by damped steps, as the Born charges had missed their sum rule) (102 atoms): 2,313 s on 16 vCPUs (AMD EPYC).", "r²SCAN+rVV10 force constants in VASP, 4 runs (97 to 102 atoms): 882 to 1,664 s each on 16 vCPUs (AMD EPYC, Intel Xeon).", "r²SCAN+rVV10 elastic constants in VASP, 6 runs (97 to 102 atoms): 1,958 to 2,982 s each on 16 vCPUs (AMD EPYC).", "HSE06 levels in VASP, 4 runs (97 to 102 atoms): 141 to 185 s each on 16 vCPUs (AMD EPYC, Intel Xeon).", "r²SCAN optical spectrum in VASP, 4 runs (97 to 102 atoms): 321 to 1,005 s each on 16 vCPUs (AMD EPYC, Intel Xeon)."]}